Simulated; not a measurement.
{"formula": "RbH2ICl8", "space_group": "P-1", "property": "spin–orbit splittings at the band edges", "method": {"name": "r²SCAN with spin–orbit coupling", "program": "dft", "known_error": "In our tests on 11 semiconductors with no atom heavier than tellurium, r²SCAN's split-off energies were typically 5% under the measured ones (in Carrier and Wei, arXiv:cond-mat/0403409), while its gaps are usually too narrow, and its spin splittings have had only one test against measurement (Sakano et al., arXiv:1205.3005)."}, "notes": ["The bands, and so the gap, were made self-consistent with spin–orbit coupling, with no atom moved.", "The crystal has an inversion, which with time reversal keeps every level twofold, so no band's spins are split.", "Coordinates of k are in the reciprocal axes of the conventional cell.", "The remaining notes are on the crystal's structure and ground state.", "The gap of a halide in r²SCAN+rVV10 is typically 25 to 35% too narrow, by our tests.", "With spin–orbit coupling a gap in r²SCAN+rVV10 is usually too narrow, so it needn't be nearer the real one than the gap without."], "caution": "The crystal's structure or ground state is in some doubt; see the notes after the results.", "values": {"r²SCAN_gap_without_the_coupling_eV": 2.71, "r²SCAN_gap_with_the_coupling_eV": 2.38, "valence_top_at": "near k = (−0.21, 0.23, 0.06)", "conduction_bottom_at": "zone-boundary point k = (0.5, 0, 0)", "valence_spin_splitting_meV": 0, "valence_spin_splitting_coefficient_α_eV_Å": 0, "conduction_spin_splitting_meV": 0, "conduction_spin_splitting_coefficient_α_eV_Å": 0}, "structure": {"cell": {"a": 6.273, "b": 6.209, "c": 9.021, "alpha": 78.26, "beta": 76.3, "gamma": 78.45}, "sites": [["Rb", "1a", 0, 0, 0], ["H", "2i", 0.2933, 0.5346, 0.7302], ["I", "1b", 0, 0, 0.5], ["Cl", "2i", 0.2582, 0.0859, 0.6429], ["Cl", "2i", 0.2209, 0.1724, 0.2505], ["Cl", "2i", 0.2435, 0.6349, 0.4744], ["Cl", "2i", 0.3004, 0.4815, 0.8764]], "relaxed_in": "r²SCAN+rVV10", "starting_structure": "a calculated one from the Alexandria database"}, "ground_state": {"method": "r²SCAN+rVV10", "program": "dft", "energy_above_hull_meV_per_atom": 32, "magnetic_order": "none"}, "notes_on_the_results": {"notes": ["Without the coupling, the conduction edge at the zone-boundary point k = (0.5, 0, 0.5) has three levels within 413 meV. With it, the second pair of levels there lies 618 meV higher than the first, and the third 862 meV higher. The closest fit to one threefold level has a split-off energy of 681 meV. That doesn't count as a value, since levels so far apart may be unrelated, and fit by chance.", "Without the coupling, the valence edge isn't a threefold level that lies clear of the other bands, so it gets no split-off energy.", "The remaining notes are on the crystal's structure and ground state.", "The crystal's relaxation moved far from the starting structure."]}, "run_times": {"this_property": ["r²SCAN single point (12 atoms, 32 k-points): 10 s on 4 vCPUs (Intel Xeon).", "r²SCAN single point (12 atoms, 120 k-points): 11 s on 16 vCPUs (Intel Xeon).", "r²SCAN single point with band energies, 2 runs (12 atoms, 32 k-points): 9 s (bands at 132 k-points) and 10 s (bands at 37 k-points) on 16 vCPUs (Intel Xeon).", "r²SCAN+SOC single point with band energies (12 atoms, 32 k-points, with a search for the band edges over many further k-points): 16 s on 16 vCPUs (Intel Xeon).", "Together these used 13 vCPU-minutes."]}}